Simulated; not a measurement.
{"formula": "Na2BaSi2O6", "space_group": "P2_1", "property": "infrared spectrum", "method": {"name": "r²SCAN, from the harmonic vibrations at Γ and the Born charges", "program": "dft", "known_error": "In our tests of r²SCAN on 200 measured infrared and Raman lines of 41 crystals, half of the frequencies were within 1.6% and nine in ten within 7%, soft ones worst, but no intensity was compared with a measurement."}, "notes": ["By symmetry, the optical modes are 32A + 31B, seen in both Raman and infrared spectra.", "Only a few kinds of bond are examined in naming a mode's motion, so it may also stretch others.", "The lines are at their harmonic, transverse frequencies. Stability away from Γ wasn't calculated. Intensities are areas, averaged over directions and for a mole of the formula as it's written. A relative one has the largest as 100. Brackets give the direction of the field that is absorbed. Only the main shares of the kinetic energy are given.", "The remaining notes are on the crystal's structure and ground state.", "The gap in r²SCAN is typically 20 to 30% too narrow, by our tests."], "caution": "Some of these results are doubtful; see the notes after them.", "structure": {"cell": {"a": 5.708, "b": 4.77, "c": 11.366, "beta": 91.47}, "sites": [["Na", "2a", 0.1818, -0.0022, 0.4851], ["Na", "2a", 0.3006, 0.5, 0.3211], ["Ba", "2a", 0.2518, 1.0121, 0.0971], ["Si", "2a", 0.2206, 0.9488, 0.8042], ["Si", "2a", 0.3218, 0.4567, 0.652], ["O", "2a", 0.0128, 0.5282, 0.1276], ["O", "2a", 0.1739, 0.6247, 0.7549], ["O", "2a", 0.2248, 0.5182, 0.5214], ["O", "2a", 0.2532, 0.1224, 0.679], ["O", "2a", 0.4024, 0.002, 0.3221], ["O", "2a", 0.4572, 0.9756, 0.8826]], "relaxed_in": "r²SCAN", "starting_structure": "a measured one from the Crystallography Open Database"}, "values": {"infrared_active_lines": 63, "strongest_line_cm-1": 988, "its_intensity_km_per_mol": 741, "total_intensity_km_per_mol": 5879, "highest_polar_longitudinal_frequency_cm-1": 1100, "lines": [{"frequency_cm-1": 53, "symmetry": "B (⊥ b)", "relative_intensity": 0, "raman_active": true, "kinetic_energy": "O 40%, Ba 34%, Na 17%"}, {"frequency_cm-1": 69, "symmetry": "A (∥ b)", "relative_intensity": 0, "raman_active": true, "kinetic_energy": "O 41%, Ba 26%, Si 22%"}, {"frequency_cm-1": 73, "symmetry": "B (⊥ b)", "relative_intensity": 0, "raman_active": true, "kinetic_energy": "Ba 79%"}, {"frequency_cm-1": 85, "symmetry": "A (∥ b)", "relative_intensity": 7, "raman_active": true, "kinetic_energy": "Ba 61%, O 21%"}, {"frequency_cm-1": 98, "symmetry": "A (∥ b)", "relative_intensity": 0, "raman_active": true, "kinetic_energy": "Ba 55%, O 31%"}, {"frequency_cm-1": 100, "symmetry": "B (⊥ b)", "relative_intensity": 4, "raman_active": true, "kinetic_energy": "O 62%, Si 21%"}, {"frequency_cm-1": 108, "symmetry": "A (∥ b)", "relative_intensity": 0, "raman_active": true, "kinetic_energy": "Ba 78%"}, {"frequency_cm-1": 117, "symmetry": "A (∥ b)", "relative_intensity": 0, "raman_active": true, "kinetic_energy": "O 58%, Na 20%, Si 19%"}, {"frequency_cm-1": 128, "symmetry": "B (⊥ b)", "relative_intensity": 4, "raman_active": true, "kinetic_energy": "O 44%, Ba 29%, Si 15%"}, {"frequency_cm-1": 137, "symmetry": "A (∥ b)", "relative_intensity": 0, "raman_active": true, "kinetic_energy": "Na 72%, O 17%"}, {"frequency_cm-1": 141, "symmetry": "B (⊥ b)", "relative_intensity": 18, "raman_active": true, "kinetic_energy": "Na 67%, O 22%"}, {"frequency_cm-1": 145, "symmetry": "A (∥ b)", "relative_intensity": 0, "raman_active": true, "kinetic_energy": "O 54%, Na 21%"}, {"frequency_cm-1": 149, "symmetry": "B (⊥ b)", "relative_intensity": 1, "raman_active": true, "kinetic_energy": "O 53%, Na 26%, Ba 15%"}, {"frequency_cm-1": 154, "symmetry": "B (⊥ b)", "relative_intensity": 4, "raman_active": true, "kinetic_energy": "O 54%, Na 35%"}, {"frequency_cm-1": 155, "symmetry": "A (∥ b)", "relative_intensity": 0, "raman_active": true, "kinetic_energy": "O 78%"}, {"frequency_cm-1": 172, "symmetry": "A (∥ b)", "relative_intensity": 15, "raman_active": true, "kinetic_energy": "Na 57%, O 28%"}, {"frequency_cm-1": 172, "symmetry": "B (⊥ b)", "relative_intensity": 1, "raman_active": true, "kinetic_energy": "Na 48%, O 24%, Ba 23%"}, {"frequency_cm-1": 179, "symmetry": "B (⊥ b)", "relative_intensity": 29, "raman_active": true, "kinetic_energy": "Na 60%, O 26%"}, {"frequency_cm-1": 182, "symmetry": "B (⊥ b)", "relative_intensity": 0, "raman_active": true, "kinetic_energy": "Na 59%, O 33%"}, {"frequency_cm-1": 183, "symmetry": "A (∥ b)", "relative_intensity": 0, "raman_active": true, "kinetic_energy": "Na 81%"}, {"frequency_cm-1": 199, "symmetry": "A (∥ b)", "relative_intensity": 0, "raman_active": true, "kinetic_energy": "Na 81%"}, {"frequency_cm-1": 205, "symmetry": "A (∥ b)", "relative_intensity": 12, "raman_active": true, "kinetic_energy": "O 55%, Na 36%"}, {"frequency_cm-1": 227, "symmetry": "B (⊥ b)", "relative_intensity": 0, "raman_active": true, "kinetic_energy": "Na 90%"}, {"frequency_cm-1": 229, "symmetry": "A (∥ b)", "relative_intensity": 2, "raman_active": true, "kinetic_energy": "Na 66%, O 23%"}, {"frequency_cm-1": 237, "symmetry": "A (∥ b)", "relative_intensity": 0, "raman_active": true, "kinetic_energy": "O 55%, Na 34%"}, {"frequency_cm-1": 241, "symmetry": "B (⊥ b)", "relative_intensity": 19, "raman_active": true, "kinetic_energy": "O 50%, Na 44%"}, {"frequency_cm-1": 252, "symmetry": "B (⊥ b)", "relative_intensity": 3, "raman_active": true, "kinetic_energy": "O 55%, Na 35%"}, {"frequency_cm-1": 261, "symmetry": "A (∥ b)", "relative_intensity": 1, "raman_active": true, "kinetic_energy": "O 57%, Na 38%"}, {"frequency_cm-1": 272, "symmetry": "B (⊥ b)", "relative_intensity": 7, "raman_active": true, "kinetic_energy": "Na 48%, O 47%"}, {"frequency_cm-1": 284, "symmetry": "A (∥ b)", "relative_intensity": 0, "raman_active": true, "kinetic_energy": "O 87%"}, {"frequency_cm-1": 292, "symmetry": "B (⊥ b)", "relative_intensity": 2, "raman_active": true, "kinetic_energy": "O 86%"}, {"frequency_cm-1": 298, "symmetry": "A (∥ b)", "relative_intensity": 1, "raman_active": true, "kinetic_energy": "O 75%, Na 19%"}, {"frequency_cm-1": 302, "symmetry": "B (⊥ b)", "relative_intensity": 0, "raman_active": true, "kinetic_energy": "O 85%"}, {"frequency_cm-1": 360, "symmetry": "B (⊥ b)", "relative_intensity": 7, "raman_active": true, "kinetic_energy": "O 95%"}, {"frequency_cm-1": 361, "symmetry": "A (∥ b)", "relative_intensity": 0, "raman_active": true, "kinetic_energy": "O 96%"}, {"frequency_cm-1": 382, "symmetry": "A (∥ b)", "relative_intensity": 18, "raman_active": true, "kinetic_energy": "O 88%"}, {"frequency_cm-1": 391, "symmetry": "B (⊥ b)", "relative_intensity": 0, "raman_active": true, "kinetic_energy": "O 67%, Si 31%"}, {"frequency_cm-1": 396, "symmetry": "A (∥ b)", "relative_intensity": 0, "raman_active": true, "kinetic_energy": "O 66%, Si 31%"}, {"frequency_cm-1": 403, "symmetry": "B (⊥ b)", "relative_intensity": 0, "raman_active": true, "kinetic_energy": "O 78%, Si 16%"}, {"frequency_cm-1": 440, "symmetry": "B (⊥ b)", "relative_intensity": 24, "raman_active": true, "kinetic_energy": "O 85%"}, {"frequency_cm-1": 461, "symmetry": "A (∥ b)", "relative_intensity": 4, "raman_active": true, "kinetic_energy": "O 89%"}, {"frequency_cm-1": 472, "symmetry": "B (⊥ b)", "relative_intensity": 4, "raman_active": true, "kinetic_energy": "O 67%, Si 32%"}, {"frequency_cm-1": 473, "symmetry": "A (∥ b)", "relative_intensity": 52, "raman_active": true, "kinetic_energy": "O 68%, Si 30%"}, {"frequency_cm-1": 515, "symmetry": "A (∥ b)", "relative_intensity": 8, "raman_active": true, "kinetic_energy": "O 66%, Si 33%"}, {"frequency_cm-1": 520, "symmetry": "B (⊥ b)", "relative_intensity": 2, "raman_active": true, "kinetic_energy": "O 69%, Si 29%"}, {"frequency_cm-1": 538, "symmetry": "B (⊥ b)", "relative_intensity": 12, "raman_active": true, "kinetic_energy": "O 65%, Si 35%"}, {"frequency_cm-1": 547, "symmetry": "A (∥ b)", "relative_intensity": 0, "raman_active": true, "kinetic_energy": "O 63%, Si 36%"}, {"frequency_cm-1": 626, "symmetry": "B (⊥ b)", "relative_intensity": 11, "raman_active": true, "kinetic_energy": "O 69%, Si 31%"}, {"frequency_cm-1": 627, "symmetry": "A (∥ b)", "relative_intensity": 13, "raman_active": true, "kinetic_energy": "O 70%, Si 30%"}, {"frequency_cm-1": 736, "symmetry": "B (⊥ b)", "relative_intensity": 20, "raman_active": true, "kinetic_energy": "Si 67%, O 33%", "motion": "stretches Si–O"}, {"frequency_cm-1": 742, "symmetry": "A (∥ b)", "relative_intensity": 0, "raman_active": true, "kinetic_energy": "Si 62%, O 37%", "motion": "stretches Si–O"}, {"frequency_cm-1": 886, "symmetry": "B (⊥ b)", "relative_intensity": 36, "raman_active": true, "kinetic_energy": "O 84%, Si 16%", "motion": "stretches Si–O"}, {"frequency_cm-1": 893, "symmetry": "A (∥ b)", "relative_intensity": 62, "raman_active": true, "kinetic_energy": "O 84%, Si 16%", "motion": "stretches Si–O"}, {"frequency_cm-1": 896, "symmetry": "B (⊥ b)", "relative_intensity": 7, "raman_active": true, "kinetic_energy": "O 79%, Si 21%", "motion": "stretches Si–O"}, {"frequency_cm-1": 897, "symmetry": "A (∥ b)", "relative_intensity": 68, "raman_active": true, "kinetic_energy": "O 82%, Si 18%", "motion": "stretches Si–O"}, {"frequency_cm-1": 958, "symmetry": "A (∥ b)", "relative_intensity": 6, "raman_active": true, "kinetic_energy": "O 69%, Si 31%", "motion": "stretches Si–O"}, {"frequency_cm-1": 961, "symmetry": "B (⊥ b)", "relative_intensity": 40, "raman_active": true, "kinetic_energy": "O 68%, Si 32%", "motion": "stretches Si–O"}, {"frequency_cm-1": 983, "symmetry": "B (⊥ b)", "relative_intensity": 80, "raman_active": true, "kinetic_energy": "O 55%, Si 45%", "motion": "stretches Si–O"}, {"frequency_cm-1": 988, "symmetry": "B (⊥ b)", "relative_intensity": 100, "raman_active": true, "kinetic_energy": "O 72%, Si 28%", "motion": "stretches Si–O"}, {"frequency_cm-1": 990, "symmetry": "A (∥ b)", "relative_intensity": 0, "raman_active": true, "kinetic_energy": "O 53%, Si 47%", "motion": "stretches Si–O"}, {"frequency_cm-1": 1003, "symmetry": "A (∥ b)", "relative_intensity": 0, "raman_active": true, "kinetic_energy": "O 62%, Si 38%", "motion": "stretches Si–O"}, {"frequency_cm-1": 1039, "symmetry": "B (⊥ b)", "relative_intensity": 81, "raman_active": true, "kinetic_energy": "O 55%, Si 45%", "motion": "stretches Si–O"}, {"frequency_cm-1": 1057, "symmetry": "A (∥ b)", "relative_intensity": 0, "raman_active": true, "kinetic_energy": "O 59%, Si 41%", "motion": "stretches Si–O"}]}, "ground_state": {"method": "r²SCAN", "program": "dft", "energy_above_hull_meV_per_atom": 8, "magnetic_order": "none"}, "notes_on_the_results": {"notes": ["The second strongest line, at 1039 cm⁻¹, is 81% as strong as the strongest, so a small error could make them change places.", "The Born charges, as means over directions and each element's atoms, are 1.08 for Na, 2.56 for Ba, 2.91 for Si and −1.76 for O. A line's dipole needn't follow from the mean Born charges, since their principal values run from −2.82 to −1.10 for O."]}, "run_times": {"this_property": ["r²SCAN DFPT Γ-point phonons, permittivity and Born charges with their ground state (22 atoms, 32 k-points, further k-points of its own for the field's response): 56 s on 16 vCPUs (Intel Xeon)."]}}